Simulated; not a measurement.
{"material": "amorphous As₅Se₆₃Te₃₂", "nominal_atomic_percent": {"As": 5.0, "Se": 63.0, "Te": 32.0}, "how_its_cells_were_made": "A learned potential (a NEP) cooled 6 melts of about 100 atoms (starting temperature 1200 K) at 0.7 K/ps, under 0.3 GPa, and another, PET-MAD, annealed them. VASP, in r²SCAN+rVV10 without spin, then relaxed each glass's atoms and volume at 0 K. The melts were cooled under a load, which was chosen to bring six trial glasses near their measured densities. So fast a quench leaves more disorder than a real glass has, and the composition may really crystallise or unmix.", "cell": "Number 5 of 6. One cell's values scatter about the glass's.", "atoms_in_the_cell": {"As": 4, "Se": 62, "Te": 32}, "structure": {"method": "A learned potential's quench, last relaxed in r²SCAN+rVV10 by our DFT code.", "cubic_cell_side_angstrom": 14.668, "positions_angstrom": {"As": [[11.37, 0.08, 0.45], [1.03, 1.16, 5.63], [7.94, 8.71, 7.64], [14.62, 11.52, 13.06]], "Se": [[10.57, 5.09, 0.99], [8.81, 6.66, 6.56], [12.66, 6.49, 5.56], [13.44, 3.91, 12.99], [12.91, 13.96, 4.6], [1.08, 10.28, 7.97], [13.18, 0.83, 1.91], [8.94, 10.75, 4.56], [8.91, 8.46, 11.79], [9.08, 0.44, 5.37], [7.44, 1.34, 1.78], [11.5, 10.47, 9.56], [2.48, 10.22, 4.52], [14.29, 2.92, 6.42], [6.32, 13.55, 4.31], [7.08, 9.75, 5.6], [7.79, 11.61, 9.7], [4.08, 11.14, 6.01], [13.38, 8.78, 5.32], [12.29, 6.58, 1.66], [10.53, 3.84, 6.16], [2.54, 3.39, 8.23], [5.57, 0.74, 3.03], [5.63, 8.2, 8.07], [2.0, 1.06, 1.52], [8.79, 12.14, 13.07], [5.13, 1.6, 13.44], [3.32, 5.53, 14.21], [1.3, 13.35, 13.84], [14.33, 10.44, 0.45], [11.39, 11.55, 1.96], [8.86, 12.73, 7.93], [0.95, 14.16, 7.34], [1.67, 6.27, 11.25], [13.15, 3.18, 1.96], [6.98, 3.92, 4.24], [5.64, 4.34, 7.85], [2.94, 2.94, 2.63], [10.06, 2.0, 0.03], [12.25, 6.64, 10.95], [11.18, 1.81, 5.42], [3.19, 1.71, 6.64], [4.45, 13.43, 5.93], [0.59, 11.05, 5.81], [8.71, 6.81, 3.5], [7.09, 3.68, 10.95], [2.28, 13.95, 11.77], [6.53, 9.6, 0.54], [13.71, 6.87, 14.44], [8.66, 6.46, 1.12], [3.15, 6.24, 4.73], [12.36, 12.38, 12.74], [2.46, 13.71, 2.65], [0.38, 6.28, 7.78], [10.83, 3.78, 8.62], [2.35, 6.59, 9.03], [4.83, 14.33, 9.52], [10.42, 1.74, 12.25], [6.35, 14.45, 12.5], [0.05, 3.67, 0.28], [4.84, 11.19, 11.87], [11.42, 7.05, 7.47]], "Te": [[13.27, 13.08, 6.95], [6.21, 6.11, 9.79], [4.65, 4.09, 1.06], [0.26, 2.61, 8.98], [0.17, 8.4, 3.2], [6.01, 11.35, 2.56], [9.68, 6.66, 10.18], [6.84, 7.17, 12.77], [5.17, 11.92, 9.36], [9.84, 13.59, 2.31], [10.23, 8.86, 3.22], [4.34, 2.77, 11.31], [12.96, 1.44, 12.39], [1.63, 1.75, 11.76], [4.01, 8.84, 11.53], [10.52, 10.81, 7.13], [7.53, 13.77, 0.06], [7.47, 1.88, 6.63], [12.39, 12.8, 10.25], [7.78, 0.74, 9.2], [7.61, 4.58, 13.28], [10.56, 1.35, 9.15], [3.06, 7.9, 0.91], [13.82, 12.27, 2.62], [12.55, 8.39, 12.76], [13.93, 8.49, 8.51], [8.94, 10.28, 0.12], [1.02, 5.81, 3.53], [4.72, 7.43, 2.89], [6.36, 5.7, 5.79], [3.8, 12.24, 1.02], [1.21, 8.69, 12.0]]}}, "density": {"method": "The volume that VASP's r²SCAN+rVV10 gave after the learned potential's quench.", "known_error": "It was about 4% under the measured density in 32 chalcogenide glasses and films.", "g_per_cm3": 4.88}, "thermal_conductivity": {"method": "Calculated by the harmonic theory of Allen and Feldman, in r²SCAN+rVV10 without spin, by our plane-wave PAW DFT code. That relaxed the cell's atoms again at its volume, to 0.003 eV/Å, and found its force constants by perturbation theory, at 300 eV and Γ. They were interpolated to 4×4×4 wavevectors. The long-ranged forces of the Born charges are left out in this cell, where the filled and empty levels at that k-point, which may be a defect's, lie within 0.5 eV, and the levels there are smeared by 0.05 eV. A mode's diffusivity sums its couplings to the others by the heat flux, and we gave that sum's delta function a Gaussian's standard deviation of 0.31 meV, which is four spacings of the lower half of the modes. The modes have Bose–Einstein statistics, and the structure is frozen at every temperature. Anharmonicity, the long free paths of sound waves, any electrons' heat and a film's interfaces are left out.", "known_error": "It usually reads low, and it failed its check on changes. For about 35 chalcogenide glasses and films at room temperature, it gave a median of about 0.75 of the measured value, and 0.6 to 1.15 for eight in ten. Most bulk selenides read about 0.7, as did Ge₂Sb₂Te₅, the best-measured film, while one laboratory's films and two Te-rich glasses mostly read high. It followed the changes among bulk Ge–Ga–Se glasses, but among like tellurides it did worse than assuming none. Other temperatures are unchecked, and many such glasses soften or crystallise below 600 K.", "cautions": ["Some of these results are doubtful; see the notes after them."], "at_300_k_w_per_m_k": 0.136, "along_x_y_and_z_at_300_k_w_per_m_k": [0.143, 0.136, 0.129], "by_temperature_w_per_m_k": {"100 K": 0.128, "150 K": 0.133, "200 K": 0.135, "250 K": 0.135, "300 K": 0.136, "400 K": 0.136, "500 K": 0.137, "600 K": 0.137}, "notes_on_the_results": {"cautions": ["In this cell, some interpolated modes away from Γ are imaginary, and are left out."]}}, "run_times": ["r²SCAN+rVV10 relaxation, perturbation theory and Allen–Feldman sums in our DFT code (98 atoms): 1,209 s on 16 vCPUs (AMD EPYC)."]}